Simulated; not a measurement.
{"formula": "RbCoOsP2", "space_group": "I-4m2", "property": "orbital make-up of the electronic states", "method": {"name": "r²SCAN, with Löwdin's projections of the states", "program": "our DFT code", "known_error": "In our tests on 61 crystals, our DFT code and VASP agreed within 0.05 eV on a centre and 1 point on a share nine times in ten, but another choice of orbitals often changes a share by 10 to 60% of itself, and typically moves a centre by 0.1 eV, or by 0.3 for an early metal's d and 0.7 for a metal's p."}, "notes": ["Our DFT code projects the states on free atoms' orbitals, made orthogonal by Löwdin's method, and our own script averages over energy, so counts and shares are approximate.", "A shell's centre is the mean energy of the middle 80% of its filled states, over all its element's atoms, and its marks are the means around their 10% and 90% points. Its count includes its share of the bonds, so a formally empty shell has one too.", "Energies are from the Fermi level, and states are counted down to −12 eV, or −17 for Rb 4p and P 3p. A shell may have gaps between its marks, so its centre is a mean and needn't be a level. Weight in a distant band can pull a mark far out, and the centre too.", "Densities of states are of both spins, and are converged to about 5%, except beside narrow peaks and in dips. Those at the Fermi level are averaged over about 0.1 eV, so beside a steep edge they take in its tail.", "The empty d shell of Rb isn't projected on, though those of Ca, Sr and Ba are. So the other atoms' figures take in part of that weight, and can read up to about a fifth higher than they would beside one of those three.", "The rest of the states lies in shells that aren't named, such as most elements' outer s, or in no orbital, as between the atoms. Most metals' empty p shells aren't projected on, so their neighbours' counts and shares take in part of that weight.", "These states are calculated without spin–orbit coupling, which would split Os 5d and Rb 4p."], "values": {"filled_shells": {"Rb 4p": {"electrons_per_atom": 6.0, "centre_eV": -12.01, "lower_mark_eV": -12.5, "upper_mark_eV": -11.6}, "Co 3d": {"electrons_per_atom": 8.0, "centre_eV": -1.65, "lower_mark_eV": -4.1, "upper_mark_eV": -0.6}, "Os 5d": {"electrons_per_atom": 7.2, "centre_eV": -3.34, "lower_mark_eV": -6.6, "upper_mark_eV": -0.8}, "P 3p": {"electrons_per_atom": 3.7, "centre_eV": -4.11, "lower_mark_eV": -6.0, "upper_mark_eV": -1.5}}, "states_at_the_fermi_level_per_eV_per_atom": 0.31, "mean_states_per_eV_per_atom_in_ranges_from_the_fermi_level": {"−1.5 to 0 eV": 1.04, "−0.3 to 0 eV": 0.37, "0 to 0.3 eV": 0.25, "0 to 1.5 eV": 0.29}, "shares_at_the_fermi_level_percent": {"Co 3d": 42, "P 3p": 25, "Os 5d": 23, "the rest": 9}, "states_at_the_fermi_level_per_eV_per_atom_of_its_element": {"Co 3d": 0.66, "Os 5d": 0.37, "P 3p": 0.2}}, "structure": {"cell": {"a": 3.816, "c": 13.883}, "sites": [["Rb", "2a", 0, 0, 0], ["Co", "2c", 0, 0.5, 0.25], ["Os", "2d", 0, 0.5, 0.75], ["P", "4e", 0, 0, 0.3384]], "relaxed_in": "r²SCAN", "starting_structure": "a calculated one from the Open Quantum Materials Database"}, "ground_state": {"method": "r²SCAN", "program": "our DFT code", "energy_above_hull_meV_per_atom": 0, "magnetic_order": "none"}, "notes_on_the_results": {"notes": ["Within 1.5 eV of the Fermi level the density of states, per eV and atom and averaged over about 0.1 eV, is highest (1.56) at −1.05 eV. It stays above half of that from −1.53 to −0.48 eV, which reaches beyond those 1.5 eV. Within 1.5 eV of the Fermi level it is lowest (0.15) at +0.40 eV."]}, "run_times": {"this_property": ["Our DFT code, r²SCAN single point with density of states (5 atoms, 10×10×10 k-mesh, 18×18×18 k-mesh for the density of states): 18 s on 16 vCPUs (Intel Xeon)."]}}